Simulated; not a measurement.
{"formula": "C6H10Cu2N20", "space_group": "P2_1/c", "property": "band gap and magnetic moments under pressure", "method": {"name": "r²SCAN+rVV10, from cells of slightly less and more volume with the shape and atoms relaxed, at 0 K", "program": "dft", "known_error": "In our tests of r²SCAN on nine mostly stiff crystals without moments, the gap's dE/d ln V was on average 1.0 eV from the measured one and its dE/dP 7 meV per GPa, though a soft crystal's error per GPa can be many times that, and those tests say nothing of a magnet's slopes."}, "notes": ["The remaining notes are on the crystal's structure and ground state.", "r²SCAN makes azides too stable beside N₂. So an azide can seem stable though the real one would release energy by giving off N₂.", "Without a U, the gap in r²SCAN+rVV10 of a compound with moments on an open d shell can be several times too narrow.", "r²SCAN+rVV10 can choose the wrong magnetic order, or give one to a crystal that really has none."], "caution": "Some of these results are doubtful; see the notes after them.", "values": {"gap_slope_with_pressure_meV_per_GPa": -108, "gap_slope_with_log_volume_eV": 1.85, "least_direct_gap_slope_with_log_volume_eV": 1.61, "log_moment_slope_with_log_volume": -0.02, "hydrostatic_bulk_modulus_GPa": 17.1}, "structure": {"cell": {"a": 11.931, "b": 6.164, "c": 10.721, "beta": 96.7}, "sites": [["Cu", "4e", 0.0522, 0.0441, 0.3756], ["C", "4e", 0.2238, 0.0904, 0.2029], ["C", "4e", 0.3969, 0.1421, 0.0964], ["C", "4e", 0.4758, 0.5338, 0.5599], ["N", "4e", 0.0163, 0.6679, 0.2886], ["N", "4e", 0.0657, 0.5415, 0.3594], ["N", "4e", 0.0953, 0.5648, 0.0512], ["N", "4e", 0.1134, 0.079, 0.9293], ["N", "4e", 0.1857, 0.5755, 0.1147], ["N", "4e", 0.2025, 0.0242, 0.3147], ["N", "4e", 0.2702, 0.5861, 0.1771], ["N", "4e", 0.3024, 0.5305, 0.8795], ["N", "4e", 0.3343, 0.0773, 0.1995], ["N", "4e", 0.3825, 0.0018, 0.3106], ["H", "4e", 0.1631, 0.1421, 0.1263], ["H", "4e", 0.3324, 0.1794, 0.0187], ["H", "4e", 0.4299, 0.6872, 0.5455], ["H", "4e", 0.4426, 0.2912, 0.124], ["H", "4e", 0.4559, 0.0574, 0.864]], "relaxed_in": "r²SCAN+rVV10", "starting_structure": "a measured one from the Crystallography Open Database"}, "ground_state": {"method": "r²SCAN+rVV10", "program": "dft", "energy_above_hull_meV_per_atom": 403, "band_gap_eV": 0.88, "magnetic_order": "antiferromagnetic", "kind_of_order_is_decided_in_this_method": false}, "notes_on_the_results": {"notes": ["With 2% less and more volume (steps of 0.02 in ln V), and the shape and atoms relaxed, in the same magnetic order, the pressure changes by +0.38 and −0.30 GPa, which is a bulk modulus of 17.1 GPa. Each 1% of volume changes a by 0.38%, b by 0.38% and c by 0.18%, and the angles too.", "The r²SCAN+rVV10 gap changes by −38 meV when squeezed and by +36 meV when stretched, so dE/d ln V is 1.85 eV and dE/dP is −108.4 meV per GPa.", "The least direct gap changes by −33 meV when squeezed and by +31 meV when stretched, so its dE/d ln V is 1.61 eV and its dE/dP is −94.1 meV per GPa.", "The integral of the spin density's size, which is 0.05 μB per atom, changes by +0.04% when squeezed and by −0.05% when stretched, so d ln m/d ln V is −0.02.", "Its elastic constants didn't settle whether the structure is mechanically stable, and these results are for it with its symmetry kept.", "The remaining notes are on the crystal's structure and ground state.", "The magnetic order is undecided, since the lowest states are too close to rank with confidence.", "The gap depends on the order: in r²SCAN+rVV10 and on the same k-points, another state, with a net moment of 1.0 μB per formula unit, has a gap that is 0.11 eV narrower."]}, "run_times": {"this_property": ["r²SCAN+rVV10 relaxation in a fixed cell, 9 runs (76 atoms, 54 k-points, spin-polarised): from 2.5 min (1 step) to 12 min (11 steps) on 16 vCPUs (Intel Xeon), summing to 59 min.", "r²SCAN+rVV10 single point with band energies, 3 runs (76 atoms, 54 k-points, bands at 24 k-points, spin-polarised): 94 s to 3.0 min each on 16 vCPUs (Intel Xeon), summing to 7.3 min.", "Together these used 18 vCPU-hours."]}}